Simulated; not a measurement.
{"formula": "HfTi2Ga", "space_group": "Cmcm", "property": "electric field gradients and quadrupole couplings", "method": {"name": "r²SCAN", "program": "dft", "known_error": "In our tests on 74 crystals, none a known magnet or with a U, 83 quadrupole couplings lay typically 10% from the measured ones, but small ones can be far off, and in four salts with nearly degenerate d orbitals Fe's Mössbauer splittings were mostly 1.6 to 3 times too large."}, "notes": ["The gradients are for atoms at rest. Vzz is the tensor's principal value of largest size. A coupling is the size of eQVzz/h, for the isotope's tabulated quadrupole moment Q (Stone, IAEA, INDC(NDS)-0833, 2021). A site's number counts its element's sites in the structure's order.", "Spin–orbit coupling is left out, which can move the gradients at and beside Hf. In our tests it moved some heavy elements' by next to nothing, and Bi's in Bi₂Se₃ by over half.", "The gradients are those of the magnetic state, whose order, uneven filling of the orbitals or slight distortion can give a site a gradient or an asymmetry that the structure's symmetry forbids. Where it makes a site's atoms differ, the largest is given. An NQR line leaves out the hyperfine field of that order, which would split it.", "The remaining notes are on the crystal's structure and ground state.", "r²SCAN can give a metal moments that are too large, or that the real one lacks, and can choose the wrong order."], "caution": "Some of these results are doubtful; see the notes after them.", "structure": {"cell": {"a": 3.894, "b": 19.482, "c": 3.795}, "sites": [["Hf", "4c", 0, 0.1958, 0.25], ["Ti", "4c", 0, 0.5561, 0.25], ["Ti", "4c", 0, 0.9393, 0.25], ["Ga", "4c", 0, 0.3394, 0.25]], "relaxed_in": "r²SCAN", "starting_structure": "a calculated one from the Alexandria database"}, "values": {"sites": {"Hf": {"Vzz_1e21_V_per_m2": -10.9, "asymmetry": 0.24, "isotope": "177Hf", "quadrupole_coupling_size_MHz": 884, "highest_NQR_line_MHz": 188}, "Ti1": {"Vzz_1e21_V_per_m2": -4.19, "asymmetry": 0.41, "isotope": "49Ti", "quadrupole_coupling_size_MHz": 25.0, "highest_NQR_line_MHz": 5.28}, "Ti2": {"Vzz_1e21_V_per_m2": -3.53, "asymmetry": 0.25, "isotope": "49Ti", "quadrupole_coupling_size_MHz": 21.1, "highest_NQR_line_MHz": 4.49}, "Ga": {"Vzz_1e21_V_per_m2": -2.21, "asymmetry": 0.99, "isotope": "69Ga", "quadrupole_coupling_size_MHz": 9.12, "highest_NQR_line_MHz": 5.26}}}, "ground_state": {"method": "r²SCAN", "program": "dft", "energy_above_hull_meV_per_atom": 40, "magnetic_order": "antiferromagnetic"}, "notes_on_the_results": {"notes": ["By Löwdin's projections, Ga's p orbital along the axis of Vzz holds 1.02 electrons, and the two across it 0.92 each on average. These counts move charge from anions to cations, so they compare only between sites with like neighbours, and to about 0.03 electron. In our tests an imbalance of under 0.2 electron followed the gradient poorly.", "At Hf, Ti1 and Ti2, a coarser mesh of k-points may change the gradient by up to a quarter, or by 0.04 × 10²¹ V/m² where it is small.", "Where the asymmetry is near 1, Vzz's sign and axis say little."]}, "run_times": {"this_property": ["r²SCAN single point with electric field gradients, 2 runs (8 atoms, spin-polarised): 2.6 min (1,280 k-points) and 3.2 min (2,700 k-points) on 16 vCPUs (AMD EPYC).", "r²SCAN single point (8 atoms, 640 k-points, spin-polarised): 75 s on 16 vCPUs (AMD EPYC).", "Together these used 1.9 vCPU-hours."]}}